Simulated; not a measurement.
{"property": "core-level binding energies and their shifts (XPS)", "surface": "bare Co(0001)", "species": "What this step leaves on the surface.", "step": "Dissociative adsorption, on bare Co(0001): NH₃ dissociates at a bond to H", "equation": "NH₃ → NH₂* + H*", "notation": "A star marks what is bound to the surface.", "molecules": ["NH₃, ammonia"], "structure_from": "r²SCAN+rVV10 in our DFT code relaxed it, after a search with a learned potential. In that functional the step's energy is -1.11 eV, where a negative one is downhill. That doesn't show that the step occurs, and the product may have lower forms.", "series": ["Core levels after a step on several surfaces: NH₃ dissociates at a bond to H, changing the surface", "Core levels after a step on bare Co(0001): HY dissociates at a bond to H, changing the molecule HY"], "slab": "The slab was cut from the bulk crystal, with 4 atomic layers. The lowest 2 are held at the bulk's places. Here its cell has 64 Co, N and 3 H in all, on 0.84 nm², which makes 1.19 of the added species per nm².", "definition": "A binding energy is the energy that takes one electron out of that atom's core shell, with the other electrons relaxed and the nuclei held, as in the main line of an X-ray photoelectron spectrum (XPS). It counts from the Fermi level. For a shift from a gas, the clean face's work function is added. A shift is this line less the other, so that a positive one is a higher binding energy. Its initial-state part is the change in the depth of the shell's Kohn–Sham level without a hole, and its final-state part is the rest, which is negative where the hole is better screened. Satellites, multiplets and vibrations are left out.", "method": "Plane-wave PAW DFT in VASP 6.6.1, in r²SCAN, RPBE and PBEsol, all on that one structure, with a cutoff of 450 eV, real-space projectors, Gaussian smearing of 0.15 eV, a shifted 3×3 mesh, and the Coulomb kernel cut off across the vacuum. The PAW files are Co, N_GW and H. Each energy is the difference of two self-consistent total energies, with and without the hole (ΔSCF). The hole is spherical and has no spin, and the rest of the core is frozen. The runs are spin-polarised, with a free moment. The electron goes to the Fermi level. Our own classical correction, for a charge and its mirror image with the calculated dipole, takes out the repulsion of the hole's periodic images. Charges are Bader's, from critic2, and count the hole's own. They're only a rough guide to a shift, since a hole makes its atom's basin swell, and the border between two atoms of one element moves easily. So a species' gain of Bader electrons overstates what the hole draws from the slab, most of all where its atom is bonded to the surface. A bond here is a distance within about 0.4 Å of the sum of two covalent radii.", "scale": "The calculation gives only differences, so each functional is made to match one measured line of each element, which no shift depends on: N 1s at 405.52 eV in NH3 gas (as given by Jana and Herbert, 2023); Co 2p3/2 at 778.06 eV from the Fermi level in CoTe₂ (as given by Shelke et al., 2025).", "known_errors": "Our lab check was on faces of metals, clean and with atoms or small molecules. r²SCAN missed 19 measured shifts of the substrate's own top atoms by 0.07 eV on average, or 20% of their mean size (RPBE by 0.06 eV and PBEsol by 0.06 eV), and by 0.1 at most, and had the right sign in 15 of the 15 of 0.2 eV or more. It missed 34 binding energies by 0.20 eV on average, or 0.05% (RPBE by 0.26 eV and PBEsol by 0.27 eV), and by 0.7 at most. In a change of those from one species or surface to another it missed by 0.29 eV, or 23% of the changes' mean size. That met our own marks. The scale of Co is set in a metallic crystal, and carries over to other materials less well. On such scales r²SCAN's binding energies of gases were off from measurements by -0.1 to +0.1 eV for Sn, -1.2 to -0.3 eV for Ti, -1.1 to -0.3 eV for Cr, +0.3 to +0.4 eV for Fe and +0.2 to +0.9 eV for Co (at most 0.3%), and no other element was tested. A distance between such a line and another element's has that error too, and shifts between like compounds should be surer. On the molecules by which we chose the PAW files, r²SCAN's shifts differed on average from those of all-electron PySCF, whose whole core relaxes, by 0.04 eV for N (1%; 8 molecules; 0.02 eV in the final-state part alone) and 0.04 eV for Co (5%; 2 molecules; 0.17 eV in the final-state part alone). In tests on Al, Cu or Ru, a line moved by 0.02 eV on average and 0.07 at most with the holes twice as far apart, at the same coverage (6 holes, in PBEsol); by 0.01 eV on average and 0.02 at most with a finer k-mesh (6 holes, in PBEsol); by 0.04 eV on average and 0.14 at most with a cutoff of 600 eV and exact projectors (6 holes, in r²SCAN). At the top of a tall species the holes' distance moved one by 0.11 eV. No thicker slab of a metal was tested. No shift of a surface species from a free molecule was checked against measurements, and such a one also has the error of the face's vacuum level. The lines are for this coverage, and include the field of the species in the other cells. In three PBEsol tests outside metals, a quarter of the coverage moved a line by 0.14 to 0.37 eV, or 14 to 27% of the species' change to the vacuum level. A line also depends on its structure: bonds 0.02 Å shorter moved one molecule's Hf 4f by 0.22 eV.", "substrate": {"about": "Its own lines are of a hole in a supercell of 36 atoms of the bulk crystal, at the slab's calculated lattice. The scales' crystals have lattices of their own, so even a pure metal's line can differ a little from the one that sets its scale.", "binding_energy_eV": {"Co 2p3/2": {"r²SCAN": 778.42, "RPBE": 778.29, "PBEsol": 778.35}}, "clean_face's_work_function_eV": {"r²SCAN": 5.01, "RPBE": 4.78, "PBEsol": 5.1}, "work_function_with_the_species_in_r²SCAN_eV": 4.5}, "lines": [{"line": "N 1s", "atom": "N1", "which_is": "N in NH2, bonded to 2 H, and to 2 Co of the surface", "atoms_like_it_with_itself": 1, "bond_lengths_ang": {"H": [1.02, 1.02], "surface Co": [1.94, 2.0]}, "height_over_the_clean_face's_outermost_heavy_atom_ang": 1.7, "binding_energy_eV": {"r²SCAN": 397.6, "RPBE": 397.73, "PBEsol": 397.82}, "shifts": [{"from": "free NH3's N bonded to 3 H", "eV": {"r²SCAN": -2.91, "RPBE": -3.01, "PBEsol": -2.6}, "initial-state_part_in_r²SCAN_eV": 1.59, "final-state_part_in_r²SCAN_eV": -4.5}], "in_r²SCAN": {"bader_charge_without_and_with_the_hole_e": [-1.23, -1.26], "species'_gain_of_bader_electrons_with_the_hole": 0.55, "correction_for_the_hole's_images_already_included_eV": -0.02}}, {"line": "Co 2p3/2", "atom": "Co2", "which_is": "surface Co bonded to H and 9 Co, and to N of the species", "atoms_like_it_with_itself": 1, "bond_lengths_ang": {"H": [1.79], "Co": "2.46 to 2.55", "species N": [2.0]}, "height_over_the_clean_face's_outermost_heavy_atom_ang": 0.2, "doubt": "The atom has a moment, so its measured line is split by the hole's spin, and this is only about the mean of those parts.", "binding_energy_eV": {"r²SCAN": 778.41, "RPBE": 778.22, "PBEsol": 778.26}, "shifts": [{"from": "the substrate's own line", "eV": {"r²SCAN": -0.01, "RPBE": -0.08, "PBEsol": -0.09}, "initial-state_part_in_r²SCAN_eV": -0.09, "final-state_part_in_r²SCAN_eV": 0.08}], "in_r²SCAN": {"bader_charge_without_and_with_the_hole_e": [0.27, 0.12], "moment_without_and_with_the_hole_muB": [1.81, 0.49], "correction_for_the_hole's_images_already_included_eV": 0.0}}, {"line": "Co 2p3/2", "atom": "Co3", "which_is": "surface Co bonded to H and 9 Co", "atoms_like_it_with_itself": 2, "bond_lengths_ang": {"H": [1.74], "Co": "2.40 to 2.50"}, "height_over_the_clean_face's_outermost_heavy_atom_ang": 0.0, "doubt": "The atom has a moment, so its measured line is split by the hole's spin, and this is only about the mean of those parts.", "binding_energy_eV": {"r²SCAN": 778.37, "RPBE": 778.15, "PBEsol": 778.18}, "shifts": [{"from": "the substrate's own line", "eV": {"r²SCAN": -0.04, "RPBE": -0.14, "PBEsol": -0.17}, "initial-state_part_in_r²SCAN_eV": -0.07, "final-state_part_in_r²SCAN_eV": 0.03}], "in_r²SCAN": {"bader_charge_without_and_with_the_hole_e": [0.06, -0.06], "moment_without_and_with_the_hole_muB": [1.83, 0.48], "correction_for_the_hole's_images_already_included_eV": 0.0}}, {"line": "Co 2p3/2", "atom": "Co4", "which_is": "surface Co bonded to 9 Co, and to N of the species", "atoms_like_it_with_itself": 1, "bond_lengths_ang": {"Co": "2.44 to 2.53", "species N": [1.94]}, "height_over_the_clean_face's_outermost_heavy_atom_ang": 0.1, "doubt": "The atom has a moment, so its measured line is split by the hole's spin, and this is only about the mean of those parts.", "binding_energy_eV": {"r²SCAN": 778.44, "RPBE": 778.28, "PBEsol": 778.33}, "shifts": [{"from": "the substrate's own line", "eV": {"r²SCAN": 0.03, "RPBE": -0.01, "PBEsol": -0.02}, "initial-state_part_in_r²SCAN_eV": -0.02, "final-state_part_in_r²SCAN_eV": 0.05}], "in_r²SCAN": {"bader_charge_without_and_with_the_hole_e": [0.18, 0.05], "moment_without_and_with_the_hole_muB": [1.81, 0.52], "correction_for_the_hole's_images_already_included_eV": 0.0}}], "agreement_of_the_functionals": {"shifts_whose_sign_they_agree_on": 1, "shifts_whose_sign_they_disagree_on": 0, "other_shifts_within_0.1_eV_of_zero_in_one_or_more": 3, "their_mean_span": "0.17 eV, or 22% of the shifts' mean size"}, "clean_face's_top_atoms'_binding_energies_in_r²SCAN_eV": ["Co bonded to 9 Co, 0.0 Å deep: 778.28", "Co bonded to 12 Co, 1.9 Å deep: 778.47"], "structure": {"about": "In Å, with z along the outward normal. The atoms with lines are numbered, and the rest of the species and the slab's nearest atoms follow.", "cell_ang": [[9.853, 0.0, 0.0], [-4.927, 8.533, 0.0], [0.0, 0.0, 19.0]], "atoms": ["N1 0.00 0.00 0.00", "Co2 -0.54 1.24 -1.47", "Co3 -3.03 1.23 -1.65", "Co4 0.71 -0.92 -1.56", "H -0.72 -0.40 0.60", "H 0.72 0.37 0.62", "H -1.89 2.01 -0.60", "Co -4.24 1.94 -3.60", "Co -1.77 1.93 -3.58", "Co -3.01 -0.19 -3.61", "Co -5.47 1.22 -1.69", "Co 1.91 -3.04 -1.70", "Co 3.15 -0.91 -1.70", "Co -0.54 -0.18 -3.54", "Co -1.78 3.36 -1.65", "Co 0.69 3.36 -1.69", "Co -4.24 -0.91 -1.69", "Co -4.25 3.37 -1.68", "Co 0.68 -2.32 -3.60", "Co 1.90 -0.21 -3.60", "Co -0.55 -3.06 -1.69", "Co 1.94 1.24 -1.73", "Co -1.82 -0.94 -1.69", "Co 0.66 1.93 -3.59", "Co 1.91 -4.47 -3.61", "Co 4.38 -0.19 -3.62", "Co 3.15 -2.33 -3.61", "Co -1.78 -2.33 -3.61", "Co -0.56 4.07 -3.60"]}, "run_times": ["the ground state of a slab in VASP, in PBEsol and then RPBE and then r²SCAN (68 atoms): 3,910 s on 16 vCPUs (Intel Xeon).", "a core hole of a slab in VASP, in PBEsol and then RPBE and then r²SCAN, 4 runs (68 atoms): 4,707 to 10,302 s each on 16 vCPUs (AMD EPYC, Intel Xeon)."]}